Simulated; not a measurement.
{"formula": "LaCuNb2O7Br", "space_group": "P4/mmm", "property": "surface energy and band edges", "of": {"face": "(0 0 1)", "termination": "half a plane of CuBr, with O at 1.83 Å beneath it as cut"}, "method": {"name": "r²SCAN on a slab, with HSE06 for the band edges that are marked so", "program": "dft", "known_error": "Magnets with a gap are untested, and on ten faces of other crystals ionisation energies were on average 0.8 eV too low in r²SCAN and 0.4 eV off in HSE06, and up to 1.7 and 1.1 too low."}, "notes": ["The slab was started in the crystal's magnetic order, and no other was tried at the face.", "The band edges given are the crystal's own.", "The surface stress is rough: in our test on one face of a metal, it went from 0.8 to 1.9 N/m with the mesh and the thickness.", "The moments are sizes, for each element's outermost atoms, however deep those lie. Each is within a sphere whose radius is about 0.4 of its atom's shortest bond, so a change in that bond at the face changes the value by that alone.", "The cut leaves half of one plane on each side, and a face that ends in a whole plane can have very different values.", "The cut breaks 13.2 Cu–Br (2.75 Å) and 6.6 Cu–O (1.83 Å) bonds per nm², for the two new faces together.", "The slab's atoms weren't shaken in DFT, so any distortion that orders the orbitals at the face may have been missed. In our tests with a U on six faces whose ions have a choice of orbitals, shaking lowered two surface energies, by 12 and 23%.", "The slab is bare and stoichiometric. A learned potential (PET-OMat) chose its cut and starting positions, from which r²SCAN relaxed it, with its middle held. A reconstruction may have been missed.", "The remaining notes are on the crystal's structure and ground state.", "A real form can lie above another if it is made at high pressure or temperature. DFT can also misrank two forms, as r²SCAN puts rutile above anatase, and hcp Co above bcc.", "r²SCAN can choose the wrong magnetic order, or give one to a crystal that really has none."], "caution": "Some of these results are doubtful; see the notes after them.", "structure": {"cell": {"a": 3.894, "c": 11.702}, "sites": [["La", "1a", 0, 0, 0], ["Cu", "1d", 0.5, 0.5, 0.5], ["Nb", "2h", 0.5, 0.5, 0.1917], ["O", "1c", 0.5, 0.5, 0], ["O", "2h", 0.5, 0.5, 0.3435], ["O", "4i", 0, 0.5, 0.1554], ["Br", "1b", 0, 0, 0.5]], "relaxed_in": "r²SCAN", "starting_structure": "a calculated one from the Materials Project", "slab": {"atoms": 48, "thickness_A": 23.4, "surface_cell": {"a": 3.9, "b": 7.79, "gamma": 90.0}}}, "values": {"surface_energy_J_per_m2": 0.43, "ionisation_energy_eV": 6.76, "electron_affinity_eV": 6.38, "ionisation_energy_hse06_eV": 7.78, "electron_affinity_hse06_eV": 5.96, "work_function_eV": 6.85, "gap_at_face_eV": 0.0, "tensile_surface_stress_averaged_over_directions_N_per_m": 0.4, "outer_atoms_move_out_from_slab_middle_A": {"Cu": -0.66, "Br": 0.73}, "moment_within_spheres_of_topmost_atoms_μB": {"Cu": 0.6}, "their_moment_within_spheres_in_the_crystal_μB": {"Cu": 0.54}}, "ground_state": {"method": "r²SCAN", "program": "dft", "energy_above_hull_meV_per_atom": 37, "magnetic_order": "antiferromagnetic"}, "notes_on_the_results": {"notes": ["Relaxing forms new Cu–O bonds of 1.96 Å in place of severed ones.", "It moves Cu atoms by up to 2.0 Å, so the values are of a face that has rearranged, and may no longer end as it was cut.", "Relaxed in a learned potential, the crystal itself gains a little by distorting, which may have lowered this surface energy by up to 0.03 J/m².", "The slab has no gap. That may be because its faces have states of their own, but also because its d or f electrons have filled other orbitals than in the crystal, so all its values are doubtful.", "HSE06 was run on a mesh that is coarse for a slab with no gap, so its band edges are less sure.", "The surface stress isn't converged with thickness: a thinner slab gives -0.4 N/m.", "The remaining notes are on the crystal's structure and ground state.", "Another structure of this formula, one from the Materials Project in space group Pbam, lies 10 meV per atom below the crystal.", "Without a U, the gap in r²SCAN of a compound with moments on an open d shell can be several times too narrow."]}, "run_times": {"this_property": ["The learned potential PET-OMat, first guess at the structure, which DFT may not use (24 atoms): 8 s on 4 vCPUs (Intel Xeon).", "The learned potential PET-OMat, screening and relaxations of candidate slabs, 2 runs: 5.4 min (at most 96 atoms, 7 faces) and 11 min (at most 200 atoms, 5 faces) on 16 vCPUs.", "r²SCAN relaxation in a fixed cell, 3 runs (spin-polarised, cell with vacuum): from 52 s (24 atoms, 18 k-points, 6 steps) to 9.0 min (48 atoms, 50 k-points, 16 steps) on 16 vCPUs (Intel Xeon), summing to 11 min.", "r²SCAN single point, 4 runs (spin-polarised): from 19 s (24 atoms, 18 k-points, cell with vacuum) to 6.5 min (48 atoms, 98 k-points, cell with vacuum) on 16 vCPUs, summing to 8.8 min.", "HSE06 single point with band energies (24 atoms, 18 k-points, bands at 6 k-points, spin-polarised): 35 s on 16 vCPUs (AMD EPYC).", "r²SCAN single point with band energies (24 atoms, 18 k-points, bands at 1 k-point, spin-polarised): 17 s on 4 vCPUs (Intel Xeon).", "r²SCAN single point with band energies (24 atoms, 60 k-points, bands at 1 k-point, spin-polarised): 12 s on 16 vCPUs (AMD EPYC).", "HSE06 single point (24 atoms, 18 k-points, spin-polarised, cell with vacuum): 2.6 min on 16 vCPUs (AMD EPYC).", "Together these used 10 vCPU-hours."]}}